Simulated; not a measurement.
{"formula": "Cs3NaNp2S6", "space_group": "C2/m", "property": "magnetic ground state among collinear orders", "method": {"name": "r²SCAN+rVV10", "program": "dft", "known_error": "On compounds of Ce, Yb and the actinides in our tests, it told rightly whether a magnet has a net moment or is an antiferromagnet in 29 of 41, and gave moments to 30 of 43 that have no magnetic order."}, "notes": ["The moments are spins alone, and a site's is that within a sphere whose radius is about 0.4 of its atom's shortest bond.", "A label such as S2 counts that element's sites, in the structure's order.", "The values with spin–orbit coupling rest on a further run, with no atom moved and the spins started along c. All the others leave it out. A small change in an actinide's spin doesn't show that the coupling matters little.", "A partly filled 5f shell has several states in r²SCAN, and a calculation can end in one that is up to 0.1 eV per atom above the lowest, with another gap and another ranking of the magnetic orders.", "The moments on neptunium are the spins alone, without the orbital moment, which opposes the spin and is usually as large or larger. The real moments on neptunium, and their order, may be quite different, or they may vanish.", "The fillings of the 5f orbitals in these states weren't compared, so some of the difference between them may not be a coupling of the spins.", "r²SCAN puts the filled 5f levels of neptunium too high and the empty ones too low, so the real gap may be much wider than r²SCAN's.", "With spin–orbit coupling a gap in r²SCAN+rVV10 is usually too narrow, so it needn't be nearer the real one than the gap without."], "caution": "Some of these results are doubtful; see the notes after them.", "values": {"magnetic_order": "antiferromagnetic", "kind_of_order_is_decided_in_this_method": true, "net_moment_μB_per_formula_unit": 0.0, "site_moments_μB": {"Np": [2.95, -2.95], "S2": [0.06, -0.06]}, "with_spin_orbit": {"sizes_of_spin_moments_μB": {"Np": 2.76}}, "without_it_on_the_same_k_points": {"sizes_of_spin_moments_μB": {"Np": 2.95}}, "list_of_orders": [{"order": "the ground state's order (spins opposed in none of the Np–Np pairs at 4.10 Å, all at 4.12 Å and none at 8.34 Å)", "energy_meV_per_magnetic_atom": -155}, {"order": "spins opposed in half of the Np–Np pairs at 4.10 Å, none at 4.12 Å and all at 8.34 Å", "energy_meV_per_magnetic_atom": -154}, {"order": "spins opposed in half of the Np–Np pairs at 4.10 Å, none at 4.12 Å and none at 8.34 Å", "energy_meV_per_magnetic_atom": -154}, {"order": "spins opposed in half of the Np–Np pairs at 4.10 Å, all at 4.12 Å and none at 8.34 Å", "energy_meV_per_magnetic_atom": -151}, {"order": "parallel spins", "energy_meV_per_magnetic_atom": 0}, {"order": "spins opposed in all of the Np–Np pairs at 4.10 Å, none at 4.12 Å and all at 8.34 Å", "energy_meV_per_magnetic_atom": 25}]}, "structure": {"cell": {"a": 7.141, "b": 12.386, "c": 8.32, "beta": 106.41}, "sites": [["Cs", "2a", 0, 0, 0], ["Cs", "4g", 0, 0.3445, 0], ["Na", "2d", 0, 0.5, 0.5], ["Np", "4h", 0, 0.1674, 0.5], ["S", "4i", 0.2015, 0, 0.6792], ["S", "8j", 0.2426, 0.3191, 0.6863]], "relaxed_in": "r²SCAN+rVV10", "starting_structure": "a calculated one from the Alexandria database"}, "ground_state": {"method": "r²SCAN+rVV10", "program": "dft", "energy_above_hull_meV_per_atom": 0}, "notes_on_the_results": {"notes": ["By their coarse meshes of k-points, the list's energies can be several meV off.", "Spins are parallel out to 4.12 Å, and opposed in all of the Np–Np pairs at 4.15 Å. The spins form (010) layers 2.0 to 4.1 Å apart, two up and two down.", "This is the lowest state found from 12 collinear starts. The list's distances and energies, per Np, are from rougher runs with fewer k-points, on the structure relaxed from parallel spins. With the two compared states relaxed and with the full k-points, this state lies 157 meV per Np below parallel spins. The list leaves out further states, from −151 up. In the list, the state at 0 is a metal."]}}